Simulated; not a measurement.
{"formula": "Rb3PuBr7", "space_group": "Cm", "property": "magnetic ground state among collinear orders", "method": {"name": "r²SCAN+rVV10", "program": "dft", "known_error": "On compounds of Ce, Yb and the actinides in our tests, it told rightly whether a magnet has a net moment or is an antiferromagnet in 29 of 41, and gave moments to 30 of 43 that have no magnetic order."}, "notes": ["The moments are spins alone, and a site's is that within a sphere whose radius is about 0.4 of its atom's shortest bond.", "A label such as Br2 counts that element's sites, in the structure's order.", "The values with spin–orbit coupling rest on a further run, with no atom moved and the spins started along c. All the others leave it out. A small change in an actinide's spin doesn't show that the coupling matters little.", "A partly filled 5f shell has several states in r²SCAN, and a calculation can end in one that is up to 0.1 eV per atom above the lowest, with another gap and another ranking of the magnetic orders.", "The moments on plutonium are the spins alone, without the orbital moment, which opposes the spin and is usually as large or larger. The real moments on plutonium, and their order, may be quite different, or they may vanish.", "r²SCAN puts the filled 5f levels of plutonium too high and the empty ones too low, so the real gap may be much wider than r²SCAN's, as it was by 1.5 to 2 eV in our tests of three dioxides."], "caution": "Some of these results are doubtful; see the notes after them.", "structure": {"cell": {"a": 9.356, "b": 10.394, "c": 9.207, "beta": 109.39}, "sites": [["Rb", "2a", 0, 0, 0], ["Rb", "4b", 0.0791, 0.2637, 0.5426], ["Pu", "2a", 0.4972, 0, 0.0674], ["Br", "2a", 0.3687, 0, 0.3038], ["Br", "2a", 0.604, 0, 0.8213], ["Br", "2a", 0.892, 0, 0.6152], ["Br", "4b", 0.1962, 0.3158, 0.2293], ["Br", "4b", 0.2972, 0.1828, 0.904]], "relaxed_in": "r²SCAN+rVV10", "starting_structure": "a calculated one from the Alexandria database"}, "values": {"magnetic_order": "antiferromagnetic", "kind_of_order_is_decided_in_this_method": false, "net_moment_μB_per_formula_unit": 0.0, "site_moments_μB": {"Pu": [4.02, -4.02], "Br2": [0.03, -0.03], "Br4": [0.04, -0.04], "Br5": [0.04, -0.04]}, "with_spin_orbit": {"sizes_of_spin_moments_μB": {"Pu": 3.82}}, "without_it_on_the_same_k_points": {"sizes_of_spin_moments_μB": {"Pu": 4.02}}, "list_of_orders_from_another_structure_or_filling": [{"order": "the ground state's order (spins opposed in half of the Pu–Pu pairs at 6.95 Å and none at 9.26 Å)", "energy_meV_per_magnetic_atom": -190}, {"order": "spins opposed in half of the Pu–Pu pairs at 6.95 Å and all at 9.26 Å", "energy_meV_per_magnetic_atom": -190}, {"order": "spins opposed in all of the Pu–Pu pairs at 6.95 Å and all at 9.26 Å", "energy_meV_per_magnetic_atom": -1.3}, {"order": "spins opposed in all of the Pu–Pu pairs at 6.95 Å and none at 9.26 Å", "energy_meV_per_magnetic_atom": -1.3}, {"order": "parallel spins", "energy_meV_per_magnetic_atom": 0}]}, "ground_state": {"method": "r²SCAN+rVV10", "program": "dft", "energy_above_hull_meV_per_atom": 57}, "notes_on_the_results": {"notes": ["By their coarse meshes of k-points, the list's energies can be several meV off.", "The crystal's relaxation moved far from the starting structure.", "The magnetic order is undecided, since the lowest states are too close to rank with confidence. One of them has a net moment of 4.0 μB per formula unit, and the values are for another. Spins are opposed in half of the Pu–Pu pairs at 6.99 Å and in none at 9.21 Å. The spins form alternating (110) layers, 6.7 Å apart. With its spins parallel, the net moment is 4.00 μB per formula unit, which counts the spin outside the spheres too.", "This is the lowest state found from ten collinear starts. The list's distances and energies, per Pu, are from rougher runs with fewer k-points, on the structure to which parallel spins first relaxed. With the two compared states relaxed and with the full k-points, this state lies 0.2 meV per Pu below parallel spins. The list leaves out further states, from −0.7 up.", "Parallel spins gain 197 meV per Pu by a distortion that changes the crystal's symmetry, to which an opposed order led, and the comparison allows for that. Much of that gain may come from another filling of the f orbitals, and not from the atoms' moves.", "The list is from before parallel spins gained 197 meV per Pu, so its differences hold much of that gain, and aren't couplings of the spins."]}}